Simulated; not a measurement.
{"formula": "Ba2Ni2Sb2N", "space_group": "C2/m", "property": "magnetic moments under pressure", "method": {"name": "r²SCAN, from cells of slightly less and more volume with the shape and atoms relaxed, at 0 K", "program": "dft", "known_error": "In our tests of r²SCAN on three strongly magnetic metals, the net moment's fall with pressure was within 12% of the measured one in two of them, but three times too small in YFe₂, and in 29 crystals whose d ln m/d ln V was 1 or more, another meta-GGA found no magnetic order in half, and typically differed by a factor of two in the rest."}, "notes": ["The values leave out spin–orbit coupling."], "caution": "The crystal's structure or ground state is in some doubt; see the notes after the results.", "structure": {"cell": {"a": 12.956, "b": 4.25, "c": 7.693, "beta": 127.15}, "sites": [["Ba", "4i", 0.4473, 0, 0.1881], ["Ni", "4i", 0.1587, 0, 0.2446], ["Sb", "4i", 0.2022, 0, 0.6193], ["N", "2a", 0, 0, 0]], "relaxed_in": "r²SCAN", "starting_structure": "a calculated one from the Alexandria database"}, "values": {"log_moment_slope_with_log_volume": 3.32, "hydrostatic_bulk_modulus_GPa": 49.9}, "ground_state": {"method": "r²SCAN", "program": "dft", "energy_above_hull_meV_per_atom": 9, "magnetic_order": "ferromagnetic", "kind_of_order_is_decided_in_this_method": false}, "notes_on_the_results": {"notes": ["With 2% less and more volume (steps of 0.02 in ln V), and the shape and atoms relaxed, in the same magnetic order, the pressure changes by +1.06 and −0.94 GPa, which is a bulk modulus of 49.9 GPa. Each 1% of volume changes a by 0.59%, b by 0.15% and c by 0.39%, and the angles too.", "The integral of the spin density's size, which is 0.08 μB per atom, changes by −7.01% when squeezed and by +6.26% when stretched, so d ln m/d ln V is 3.32. The net moment changes by −0.025 and +0.021 μB per formula unit.", "The remaining notes are on the crystal's structure and ground state.", "The magnetic order is undecided, since the lowest states are too close to rank with confidence. DFT often gives a metal weak moments that the real one lacks, so this one's may not be real."]}, "run_times": {"this_property": ["r²SCAN relaxation in a fixed cell, 7 runs (7 atoms, 540 k-points, spin-polarised): from 27 s (2 steps) to 44 s (4 steps) on 16 vCPUs (AMD EPYC), summing to 4.3 min."]}}